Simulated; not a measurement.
{"formula": "Cs2SeO4", "space_group": "Pnma", "property": "Bader charges", "method": {"name": "r²SCAN, with Bader's analysis of the density", "program": "our DFT code", "known_error": "In our tests on over 100 crystals, our DFT code's and VASP's mean charges of an element differed by 0.01 e in the median, and by about 0.3 e at most, in perchlorates, where our DFT code's match a calculation with all the electrons."}, "notes": ["A Bader charge is not an oxidation state: in a salt it's usually smaller, and in an alloy it also counts how the atoms share the space.", "Our own script averages the atoms' charges, and gives any maximum of the density on a bond between two like atoms of a non-metal or metalloid to those atoms.", "The remaining notes are on the crystal's structure and ground state.", "The gap in r²SCAN is typically 20 to 30% too narrow, by our tests."], "caution": "The crystal's structure or ground state is in some doubt; see the notes after the results.", "values": {"mean_charges_e": {"Cs": 0.9, "Se": 2.91, "O": -1.18}, "mean_basin_volumes_Å3": {"Cs": 35.3, "Se": 8.3, "O": 18.5}}, "structure": {"cell": {"a": 8.415, "b": 6.436, "c": 11.296}, "sites": [["Cs", "4c", 0.0114, 0.25, 0.2028], ["Cs", "4c", 0.3264, 0.25, 0.9094], ["Se", "4c", 0.2649, 0.25, 0.5808], ["O", "4c", 0.2011, 0.25, 0.4422], ["O", "4c", 0.4605, 0.25, 0.5858], ["O", "8d", 0.1955, 0.0405, 0.6477]], "relaxed_in": "r²SCAN", "starting_structure": "a measured one from the Crystallography Open Database"}, "ground_state": {"method": "r²SCAN", "program": "our DFT code", "energy_above_hull_meV_per_atom": 0, "magnetic_order": "none"}, "notes_on_the_results": {"notes": ["The remaining notes are on the crystal's structure and ground state.", "Learned potentials relaxed some other structures of this formula and put them higher, and DFT didn't calculate them, so one may still be lower."]}, "run_times": {"this_property": ["Our DFT code, r²SCAN single point with Bader charges (28 atoms, 72 k-points): 18 s on 16 vCPUs (AMD EPYC)."]}}